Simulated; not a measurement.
{"formula": "Mg8Pt2Ge", "space_group": "Immm", "property": "relaxed structure and formation energy", "method": {"name": "r²SCAN", "program": "our DFT code", "known_error": "On alloys and other crystals with few anions or none in our tests, it missed measured formation enthalpies by 0.05 eV per atom and volumes by 1.5% on average. Its competing phases and elements may have used any of our builds. Put on one zero, their energies agreed within 0.13 meV per atom in nine of ten, but about one magnetic run in fifty ended in another state."}, "notes": ["A learned potential took the relaxation's first steps, and DFT finished it. No distortion of lower symmetry was looked for, except any that an order of spins or orbitals brings, so the crystal may be unstable against one.", "The values with spin–orbit coupling rest on a further run, with no atom moved. All the others leave it out. In our tests on six compounds, our DFT code and VASP differed by 0.01 eV per atom on average in the coupling's effect on the formation energy.", "The hull is built from a list of measured and predicted phases of these elements, in the same method. Most of those were relaxed by a learned potential and then loosely by DFT, which in a few left the potential's cell as it was.", "In our tests the cohesive energies of 22 transition metals missed by 0.4 eV per atom on average, and a compound carries its elements' errors in proportion.", "The states at the Fermi level are averaged over about 0.1 eV.", "A label such as Mg1 counts that element's sites, in the structure's order.", "The formation energy is relative to hcp Mg, fcc Pt and diamond Ge."], "values": {"formation_energy_eV_per_atom": -0.48, "energy_above_hull_meV_per_atom": 67, "cohesive_energy_eV_per_atom": 3.11, "band_gap_eV": 0.0, "states_at_fermi_level_per_eV_per_atom": 0.35, "unenhanced_sommerfeld_coefficient_mJ_per_K2_per_mol_of_atoms": 0.83, "density_g_per_cm3": 5.34, "volume_Å3_per_atom": 18.6, "magnetic_order": "none", "formation_energy_with_spin_orbit_eV_per_atom": -0.468, "band_gap_with_spin_orbit_eV": 0.0, "states_at_fermi_level_with_spin_orbit_per_eV_per_atom": 0.36, "dimensions_of_bonding": 3, "is_polar": false, "nearest_neighbours_Å": {"Mg–Pt": 2.72, "Mg–Mg": 2.78, "Mg–Ge": 2.82}, "neighbours": {"Mg1": "7 Mg (1 at 2.78, 2 at 3.03 and 4 at 3.12 Å), 2 Pt at 2.83 Å and 2 Ge at 2.96 Å", "Mg2": "8 Mg (2 at 2.81, 4 at 2.88 and 2 at 3.03 Å), 4 Pt (2 at 3.05 and 2 at 3.32 Å) and 2 Ge at 3.24 Å", "Mg3": "3 Pt (2 at 2.72 and 1 at 2.88 Å), 6 Mg at 2.81 to 3.12 Å and 1 Ge at 2.82 Å", "Pt": "12 Mg at 2.72 to 3.32 Å [distorted anticuboctahedron]", "Ge": "12 Mg (4 at 2.82, 4 at 2.96 and 4 at 3.24 Å) [cuboctahedron]"}, "lowest_mixture_of_other_formulas": [{"formula": "Mg3Pt", "space_group": "P6_3cm", "share_of_atoms": 0.727, "formation_energy_eV_per_atom": -0.62, "structure_is_from": "the Materials Project"}, {"formula": "Mg2Ge", "space_group": "Fm-3m", "share_of_atoms": 0.273, "formation_energy_eV_per_atom": -0.351, "structure_is_from": "the Materials Project"}], "energy_above_that_mixture_meV_per_atom": 67}, "structure": {"cell": {"a": 4.487, "b": 6.63, "c": 13.753}, "sites": [["Mg", "4g", 0, 0.2904, 0], ["Mg", "4i", 0, 0, 0.1704], ["Mg", "8l", 0, 0.2277, 0.3425], ["Pt", "4j", 0.5, 0, 0.3209], ["Ge", "2b", 0, 0.5, 0.5]], "relaxed_in": "r²SCAN", "before_relaxation": {"source": "a calculated one from the Alexandria database", "space_group": "Immm", "cell": {"a": 4.501, "b": 6.813, "c": 13.657}, "sites": [["Mg", "4g", 0, 0.2953, 0], ["Mg", "4i", 0, 0, 0.1654], ["Mg", "8l", 0, 0.225, 0.3406], ["Pt", "4j", 0.5, 0, 0.3198], ["Ge", "2b", 0, 0.5, 0.5]]}}, "notes_on_the_results": {"notes": ["Another structure of this formula, one from Alexandria in space group C2/m, lies 13 meV per atom below the crystal. That structure has a formation energy of −0.492 eV per atom and 19.1 Å³ per atom, and is listed with 11 atoms in its primitive cell. On its own mesh of k-points, that structure's gap is zero in r²SCAN.", "No moments survive from a start with parallel spins."]}, "run_times": {"relaxation_and_ground_state": ["The learned potential PET-MAD, first guess at the structure, which DFT may not use (11 atoms): 13 s on 4 vCPUs (Intel Xeon).", "Our DFT code, r²SCAN single point, 4 runs (11 atoms): from 8 s (160 k-points, light settings) to 22 s (48 k-points, spin-polarised) on 4 vCPUs, summing to 59 s.", "Our DFT code, r²SCAN relaxation, 2 runs (11 atoms, 5 steps): 9 s (192 k-points) and 13 s (432 k-points) on 16 vCPUs (AMD EPYC).", "Our DFT code, r²SCAN single point with band energies (11 atoms, 240 k-points, bands at 171 k-points): 7 s on 16 vCPUs (AMD EPYC).", "Our DFT code, r²SCAN single point with density of states (11 atoms, 135 k-points, 1,080-point k-mesh for the density of states): 8 s on 16 vCPUs (AMD EPYC).", "Our DFT code, r²SCAN+SOC single point with density of states (11 atoms, 135 k-points, 1,080-point k-mesh for the density of states): 18 s on 16 vCPUs (AMD EPYC).", "Together these used 19 vCPU-minutes."]}}